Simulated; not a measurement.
{"formula": "Mn2Rh3Si", "space_group": "Cmmm", "property": "orbital make-up of the electronic states", "method": {"name": "r²SCAN, with Löwdin's projections of the states", "program": "our DFT code", "known_error": "In our tests on 61 crystals, our DFT code and VASP agreed within 0.05 eV on a centre and 1 point on a share nine times in ten, but another choice of orbitals often changes a share by 10 to 60% of itself, and typically moves a centre by 0.1 eV, or by 0.3 for an early metal's d and 0.7 for a metal's p."}, "notes": ["Our DFT code projects the states on free atoms' orbitals, made orthogonal by Löwdin's method, and our own script averages over energy, so counts and shares are approximate.", "A shell's centre is the mean energy of the middle 80% of its filled states, over all its element's atoms, and its marks are the means around their 10% and 90% points. Its count includes its share of the bonds, so a formally empty shell has one too.", "Energies are from the Fermi level, and states are counted down to −12 eV, or −17 for Si 3p. A shell may have gaps between its marks, so its centre is a mean and needn't be a level. Weight in a distant band can pull a mark far out, and the centre too.", "Densities of states are of both spins, and are converged to about 5%, except beside narrow peaks and in dips. Those at the Fermi level are averaged over about 0.1 eV, so beside a steep edge they take in its tail.", "The rest of the states lies in shells that aren't named, such as most elements' outer s, or in no orbital, as between the atoms. Most metals' empty p shells aren't projected on, so their neighbours' counts and shares take in part of that weight.", "The remaining notes are on the crystal's structure and ground state.", "r²SCAN can give a metal moments that are too large, or that the real one lacks, and can choose the wrong order.", "r²SCAN's large moments on Mn made several metals' volumes over 5% too large in our tests."], "structure": {"cell": {"a": 4.221, "b": 12.678, "c": 6.056}, "sites": [["Mn", "2a", 0, 0, 0], ["Mn", "2d", 0, 0, 0.5], ["Mn", "4i", 0, 0.3336, 0], ["Rh", "4l", 0, 0.5, 0.2597], ["Rh", "8n", 0, 0.1718, 0.2686], ["Si", "4j", 0, 0.3398, 0.5]], "relaxed_in": "r²SCAN", "starting_structure": "a calculated one from the Alexandria database"}, "values": {"filled_shells": {"Mn 3d": {"electrons_per_atom": 5.5, "centre_eV": -2.79, "lower_mark_eV": -4.8, "upper_mark_eV": -1.0}, "Rh 4d": {"electrons_per_atom": 8.5, "centre_eV": -2.98, "lower_mark_eV": -5.3, "upper_mark_eV": -1.0}, "Si 3p": {"electrons_per_atom": 2.8, "centre_eV": -4.77, "lower_mark_eV": -6.8, "upper_mark_eV": -1.5}}, "states_at_the_fermi_level_per_eV_per_atom": 0.23, "mean_states_per_eV_per_atom_in_ranges_from_the_fermi_level": {"−1.5 to 0 eV": 0.81, "−0.3 to 0 eV": 0.29, "0 to 0.3 eV": 0.17, "0 to 1.5 eV": 0.4}, "shares_at_the_fermi_level_percent": {"Rh 4d": 43, "Mn 3d": 30, "Si 3p": 8, "the rest": 19}, "states_at_the_fermi_level_per_eV_per_atom_of_its_element": {"Mn 3d": 0.2, "Rh 4d": 0.19, "Si 3p": 0.1}}, "ground_state": {"method": "r²SCAN", "program": "our DFT code", "energy_above_hull_meV_per_atom": 0, "magnetic_order": "ferromagnetic"}, "notes_on_the_results": {"notes": ["Within 1.5 eV of the Fermi level the density of states, per eV and atom and averaged over about 0.1 eV, is highest (1.51) at the lower end of that range. Within 1.5 eV of the Fermi level it is lowest (0.17) at +0.20 eV."]}, "run_times": {"this_property": ["Our DFT code, r²SCAN single point with density of states (12 atoms, 486 k-points, 2,816-point k-mesh for the density of states, spin-polarised): 1.8 min on 16 vCPUs (AMD EPYC)."]}}